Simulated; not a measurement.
{"formula": "La2MgRuO6", "space_group": "R-3", "property": "electric field gradients and quadrupole couplings", "method": {"name": "r²SCAN", "program": "dft", "known_error": "In our tests on 74 crystals, none a known magnet or with a U, 83 quadrupole couplings lay typically 10% from the measured ones, but small ones can be far off, and in four salts with nearly degenerate d orbitals Fe's Mössbauer splittings were mostly 1.6 to 3 times too large."}, "notes": ["The gradients are for atoms at rest. Vzz is the tensor's principal value of largest size. A coupling is the size of eQVzz/h, for the isotope's tabulated quadrupole moment Q (Stone, IAEA, INDC(NDS)-0833, 2021).", "The gradients are those of the magnetic state, whose order, uneven filling of the orbitals or slight distortion can give a site a gradient or an asymmetry that the structure's symmetry forbids. Where it makes a site's atoms differ, the largest is given. An NQR line leaves out the hyperfine field of that order, which would split it.", "The remaining notes are on the crystal's structure and ground state.", "r²SCAN can choose the wrong magnetic order, or give one to a crystal that really has none."], "caution": "The crystal's structure or ground state is in some doubt; see the notes after the results.", "structure": {"cell": {"a": 5.667, "c": 13.215}, "sites": [["La", "6c", 0, 0, 0.2521], ["Mg", "3a", 0, 0, 0], ["Ru", "3b", 0, 0, 0.5], ["O", "18f", 0.0034, 0.4265, 0.2484]], "relaxed_in": "r²SCAN", "starting_structure": "a calculated one, made by putting other elements into a structure from the Materials Project or the Crystallography Open Database and relaxing it with the learned potential PET-OMat"}, "values": {"sites": {"La": {"Vzz_1e21_V_per_m2": 9.01, "asymmetry": 0.0, "Vzz_axis": "along c", "isotope": "139La", "quadrupole_coupling_size_MHz": 44.9, "highest_NQR_line_MHz": 9.62}, "Mg": {"Vzz_1e21_V_per_m2": 0.45, "asymmetry": 0.0, "isotope": "25Mg", "quadrupole_coupling_size_MHz": 2.15, "highest_NQR_line_MHz": 0.646}, "Ru": {"Vzz_1e21_V_per_m2": -17.6, "asymmetry": 0.0, "isotope": "101Ru", "quadrupole_coupling_size_MHz": 195, "highest_NQR_line_MHz": 58.6}, "O": {"Vzz_1e21_V_per_m2": 5.09, "asymmetry": 0.24, "isotope": "17O", "quadrupole_coupling_size_MHz": 3.15, "highest_NQR_line_MHz": 0.934}}}, "ground_state": {"method": "r²SCAN", "program": "dft", "energy_above_hull_meV_per_atom": 7, "magnetic_order": "ferromagnetic"}, "notes_on_the_results": {"notes": ["The remaining notes are on the crystal's structure and ground state.", "The crystal lies 7 meV per atom above another structure of this formula, one from our own calculations in space group P2_1/c.", "Without a U, the gap in r²SCAN of a compound with moments on an open d shell can be several times too narrow.", "The ground state leaves out spin–orbit coupling, which is strong on Ru, and can change or remove the moments, and with them the order and any gap."]}, "run_times": {"this_property": ["r²SCAN single point with electric field gradients (10 atoms, 8×8×8 k-mesh, spin-polarised): 16 s on 16 vCPUs (AMD EPYC)."]}}